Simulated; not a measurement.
{"formula": "K3BiAs6Se12", "space_group": "P-3", "property": "electronic permittivity and Born charges", "method": {"name": "HSE06 perturbation theory, with the ions held, on the structure from r²SCAN+rVV10", "program": "dft", "known_error": "In our tests of HSE06 on 19 crystals without moments, the electronic permittivity was typically 2% from the measured one, and at worst 35% too low."}, "notes": ["The indices and the reflectance, at normal incidence, hold well below the gap and above the vibrations, and the polarisability is by Clausius and Mossotti's relation. A single permittivity is a mean over directions, and the single index and the reflectance follow from the mean electronic permittivity. The principal indices are listed lowest first, and the birefringence is their spread.", "Tensors have x along a and y in the plane of a and b, and a Born tensor is that of the atom at its site's listed position, with a row for each direction of the field. An element's sites are numbered in the structure's order.", "The structure's stability wasn't tested in HSE06.", "The values leave out spin–orbit coupling.", "The remaining notes are on the crystal's structure and ground state.", "Without spin–orbit coupling, the gap in r²SCAN+rVV10 of a compound of Pb, Bi or Po can be far wider than the real one, as it is in PbTe and Bi₂Te₃.", "With spin–orbit coupling a gap in r²SCAN+rVV10 is usually too narrow, so it needn't be nearer the real one than the gap without."], "caution": "Some of these results are doubtful; see the notes after them.", "structure": {"cell": {"a": 9.752, "c": 7.622}, "sites": [["K", "1a", 0, 0, 0], ["K", "2d", "1/3", "2/3", 0.172], ["Bi", "1b", 0, 0, 0.5], ["As", "6g", 0.156, 0.4549, 0.6313], ["Se", "6g", 0.0635, 0.7861, 0.2808], ["Se", "6g", 0.0946, 0.629, 0.8062]], "relaxed_in": "r²SCAN+rVV10", "starting_structure": "a calculated one from the Materials Project"}, "values": {"electronic_permittivity": 7.19, "refractive_index": 2.68, "principal_refractive_indices": [2.258, 2.869, 2.869], "birefringence": 0.611, "reflectance_below_the_gap": 0.209, "electronic_polarisability_Å3_per_formula_unit": 101, "electronic_permittivity_tensor": [[8.23, 0, 0], [0, 8.23, 0], [0, 0, 5.1]], "born_charges_e": [{"site": "K1", "mean": 1.34, "tensor": [[1.17, 0.2, 0], [-0.2, 1.17, 0], [0, 0, 1.66]]}, {"site": "K2", "mean": 1.47, "tensor": [[1.41, 0.01, 0], [-0.01, 1.41, 0], [0, 0, 1.61]]}, {"site": "Bi", "mean": 5.04, "tensor": [[6.15, 1.91, 0], [-1.91, 6.15, 0], [0, 0, 2.81]]}, {"site": "As", "mean": 1.82, "tensor": [[2.5, -0.59, -0.32], [0.05, 2.59, 1.08], [0.04, 0.89, 0.37]]}, {"site": "Se1", "mean": -1.83, "tensor": [[-1.55, 0.33, 0.19], [0.87, -2.88, -0.57], [0.21, -0.66, -1.06]]}, {"site": "Se2", "mean": -1.54, "tensor": [[-1.64, 0.59, 0.87], [0.11, -2.39, -0.07], [0.31, -0.07, -0.59]]}]}, "ground_state": {"method": "r²SCAN+rVV10", "program": "dft", "energy_above_hull_meV_per_atom": 0, "magnetic_order": "none"}, "notes_on_the_results": {"notes": ["Those differ slightly, which adds to the error of any difference between the runs, and can by itself fail a check.", "The field's first k-mesh was too coarse, so HSE06's response is from a finer one.", "The remaining notes are on the crystal's structure and ground state.", "The ground state's band edges weren't searched for again with spin–orbit coupling, so its gap with that may be too wide."]}, "run_times": {"this_property": ["HSE06 single point (22 atoms, 9 k-points): 36 s on 16 vCPUs (Intel Xeon).", "HSE06 DFPT permittivity and Born charges with their ground state (22 atoms, 9 k-points): 16 min on 32 vCPUs (Intel Xeon).", "r²SCAN DFPT permittivity and Born charges with their ground state (22 atoms, 9 k-points): 3.0 min on 16 vCPUs (Intel Xeon).", "r²SCAN DFPT permittivity and Born charges with their ground state (22 atoms, 36 k-points, further k-points of its own for the field's response): 4.2 min on 4 vCPUs (Intel Xeon 6975P-C).", "HSE06 DFPT permittivity and Born charges with their ground state (22 atoms, 36 k-points, further k-points of its own for the field's response): 7.3 min on 32 vCPUs (AMD EPYC).", "Together these used 14 vCPU-hours."]}}